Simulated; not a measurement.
{"formula": "Hf3Ti", "space_group": "Imm2", "property": "electric field gradients and quadrupole couplings", "method": {"name": "r²SCAN", "program": "dft", "known_error": "In our tests on 74 crystals, 83 quadrupole couplings of various elements lay typically 10% from the measured ones, and within 25% four times in five, though small ones can be far off."}, "notes": ["The gradients are for atoms at rest. Vzz is the tensor's principal value of largest size. A coupling is the size of eQVzz/h, for the isotope's tabulated quadrupole moment Q (Stone, IAEA, INDC(NDS)-0833, 2021). A site's number counts its element's sites in the structure's order.", "Spin–orbit coupling is left out, which can move the gradients at and beside Hf. In our tests it moved some heavy elements' by next to nothing, and Bi's in Bi₂Se₃ by over half."], "caution": "Some of these results are doubtful; see the notes after them.", "structure": {"cell": {"a": 3.15, "b": 9.89, "c": 5.432}, "sites": [["Hf", "2a", 0, 0, 0], ["Hf", "4d", 0, 0.2456, 0.3427], ["Ti", "2b", 0, 0.5, 0.0124]], "relaxed_in": "r²SCAN", "starting_structure": "a calculated one from the Alexandria database"}, "values": {"sites": {"Hf1": {"Vzz_1e21_V_per_m2": 8.73, "asymmetry": 0.52, "isotope": "177Hf", "quadrupole_coupling_size_MHz": 711, "highest_NQR_line_MHz": 148}, "Hf2": {"Vzz_1e21_V_per_m2": 9.68, "asymmetry": 0.01, "isotope": "177Hf", "quadrupole_coupling_size_MHz": 789, "highest_NQR_line_MHz": 169}, "Ti": {"Vzz_1e21_V_per_m2": 1.91, "asymmetry": 0.7, "Vzz_axis": "along b", "isotope": "49Ti", "quadrupole_coupling_size_MHz": 11.4, "highest_NQR_line_MHz": 2.32}}}, "ground_state": {"method": "r²SCAN", "program": "dft", "energy_above_hull_meV_per_atom": 42, "magnetic_order": "none"}, "notes_on_the_results": {"notes": ["At Hf1 and Hf2, a coarser mesh of k-points may change the gradient by up to a quarter, or by 0.04 × 10²¹ V/m² where it is small.", "The remaining notes are on the crystal's structure and ground state.", "Another structure of this formula, one from OQMD in space group P6_3/mmc, lies 9 meV per atom below the crystal."]}, "run_times": {"this_property": ["r²SCAN single point with electric field gradients, 2 runs (4 atoms): 54 s (5,184 k-points) and 1.7 min (12,960 k-points) on 16 vCPUs (Intel Xeon)."]}}